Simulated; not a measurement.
{"formula": "AgBi2SbO6", "space_group": "R3", "property": "Bader charges", "method": {"name": "r²SCAN, with Bader's analysis of the density", "program": "our DFT code", "known_error": "In our tests on over 100 crystals, our DFT code's and VASP's mean charges of an element differed by 0.01 e in the median, and by about 0.3 e at most, in perchlorates, where our DFT code's match a calculation with all the electrons."}, "notes": ["A Bader charge is not an oxidation state: in a salt it's usually smaller, and in an alloy it also counts how the atoms share the space.", "Our own script averages the atoms' charges, and gives any maximum of the density on a bond between two like atoms of a non-metal or metalloid to those atoms.", "The values leave out spin–orbit coupling.", "The remaining notes are on the crystal's structure and ground state.", "r²SCAN puts Cu's and Ag's filled d levels too high, so such a compound's gap is typically 0.8 to 1.5 eV too narrow, and can close.", "With spin–orbit coupling a gap in r²SCAN is usually too narrow, so it needn't be nearer the real one than the gap without."], "structure": {"cell": {"a": 5.919, "c": 14.529}, "sites": [["Ag", "3a", 0, 0, 0], ["Bi", "3a", 0, 0, 0.2413], ["Bi", "3a", 0, 0, 0.7535], ["Sb", "3a", 0, 0, 0.4536], ["O", "9b", -0.003, 0.7442, 0.3583], ["O", "9b", 0.0143, 0.4111, 0.1855]], "relaxed_in": "r²SCAN", "starting_structure": "a calculated one from the Alexandria database"}, "values": {"mean_charges_e": {"Ag": 0.64, "Bi": 1.96, "Sb": 2.96, "O": -1.26}, "mean_basin_volumes_Å3": {"Ag": 18.7, "Bi": 18.7, "Sb": 9.5, "O": 13.6}}, "ground_state": {"method": "r²SCAN", "program": "our DFT code", "energy_above_hull_meV_per_atom": 71, "magnetic_order": "none"}, "run_times": {"this_property": ["Our DFT code, r²SCAN single point with Bader charges (10 atoms, 320 k-points): 22 s on 4 vCPUs (AMD EPYC)."]}}